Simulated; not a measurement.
{"formula": "FeRh2Pd", "space_group": "R-3m", "property": "Bader charges", "method": {"name": "r²SCAN, with Bader's analysis of the density", "program": "our DFT code", "known_error": "In our tests on over 100 crystals, our DFT code's and VASP's mean charges of an element differed by 0.01 e in the median, and by about 0.3 e at most, in perchlorates, where our DFT code's match a calculation with all the electrons."}, "notes": ["A Bader charge is not an oxidation state: in a salt it's usually smaller, and in an alloy it also counts how the atoms share the space.", "Our own script averages the atoms' charges, and gives any maximum of the density on a bond between two like atoms of a non-metal or metalloid to those atoms.", "Electrons between the atoms, as in an electride, count as an atom's unless the density has a maximum there.", "The remaining notes are on the crystal's structure and ground state.", "r²SCAN puts the magnetic metals Cr, Fe and Co too low in energy beside many of their compounds, so one that has been made can seem unstable, most of all where that element is among its competing phases.", "r²SCAN can give a metal moments that are too large, or that the real one lacks, and can choose the wrong order."], "structure": {"cell": {"a": 2.721, "c": 25.948}, "sites": [["Fe", "3a", 0, 0, 0], ["Rh", "6c", 0, 0, 0.2557], ["Pd", "3b", 0, 0, 0.5]], "relaxed_in": "r²SCAN", "starting_structure": "a calculated one from the Alexandria database"}, "values": {"mean_charges_e": {"Fe": 0.59, "Rh": -0.26, "Pd": -0.07}, "mean_basin_volumes_Å3": {"Fe": 10.5, "Rh": 15.1, "Pd": 14.8}}, "ground_state": {"method": "r²SCAN", "program": "our DFT code", "energy_above_hull_meV_per_atom": 111, "magnetic_order": "ferromagnetic"}, "run_times": {"this_property": ["Our DFT code, r²SCAN single point with Bader charges (4 atoms, 6,272 k-points, spin-polarised): 41 s on 16 vCPUs (AMD EPYC)."]}}